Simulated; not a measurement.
{"formula": "LiCu3Ru2O6", "space_group": "C2/m", "property": "magnetocrystalline anisotropy and orbital moments", "method": {"name": "r²SCAN with spin–orbit coupling, in the projected form, by second variation, and then self-consistently", "program": "dft", "known_error": "Our tests hardly cover such a crystal, and so don't give its error. r²SCAN has no unique form for spins that can tilt. On 60 random magnets with small cells, in the DFT code but with older PAW data and coarser k-meshes, the spin–orbit part in its multicollinear form, which we trust less, differed from the projected form's by a median of 21%, and had the other sign for 6."}, "notes": ["With 4d and 5d ions we have set three insulators against measurements, whose sizes are uncertain by a factor of two or three. For SrRu₂O₆ and NaOsO₃ r²SCAN gave the measured easy axis, but a smaller size, by up to about five times, or fifteen with canting left out. For (NH₄)₂ReF₆, with rubidium standing in for its ammonium, it gave about twice the size that a powder's susceptibility suggests, and the other sign.", "The anisotropy is for 0 K, and includes the dipolar energy. We haven't tested the orbital moments against measurements.", "An element's sites are numbered as they come in the structure.", "The remaining notes are on the crystal's structure and ground state.", "r²SCAN binds monovalent Cu in oxides too weakly against divalent Cu and the metal, by about 0.1 eV for each Cu atom in our test against measurement. So it makes Cu₂O unstable against CuO and Cu, though the real one is stable.", "r²SCAN can choose the wrong magnetic order, or give one to a crystal that really has none."], "caution": "The crystal's structure or ground state is in some doubt; see the notes after the results.", "values": {"anisotropy_constant_MJ_per_m3": 0.26, "anisotropy_energy_meV_per_magnetic_atom": 0.11, "hard_axis": "[103]", "direction_is_clear_of_the_known_error": null, "orbital_moments_μB": {"spins along b": {"Ru": 0.057, "O1": 0.009, "O2": 0.005}, "spins along a": {"Ru": 0.056, "O1": 0.003, "O2": 0.008}}}, "structure": {"cell": {"a": 5.132, "b": 8.878, "c": 6.078, "beta": 106.62}, "sites": [["Li", "2a", 0, 0, 0], ["Cu", "2d", 0, 0.5, 0.5], ["Cu", "4h", 0, 0.1745, 0.5], ["Ru", "4g", 0, 0.3336, 0], ["O", "4i", 0.4084, 0, 0.1874], ["O", "8j", 0.1094, 0.1725, 0.813]], "relaxed_in": "r²SCAN", "starting_structure": "a calculated one, made by putting other elements into a structure from the Materials Project or the Crystallography Open Database and relaxing it with the learned potential PET-OMat"}, "ground_state": {"method": "r²SCAN", "program": "dft", "energy_above_hull_meV_per_atom": 15, "magnetic_order": "antiferromagnetic"}, "notes_on_the_results": {"notes": ["In the calculated order, spins are parallel out to 5.92 Å, and opposed in all of the Ru–Ru pairs at 6.07 Å and in all at 6.74 Å. The real crystal's pattern can be another.", "These values may be far off, even in sign, since it is an insulator whose Ru has 3 of one spin's d orbitals, and 1 of the other's, over 80% full. If its 4d or 5d ion has four d electrons, as its orbitals' occupations suggest, spin–orbit coupling may really cancel the moment.", "Spin–orbit coupling is added to the collinear state by second variation, and then self-consistently. In r²SCAN the spin moments within atomic spheres are Ru ±1.13, O1 ±0.11, O2 ±0.11 μB. Without spin–orbit coupling, and on a rough k-mesh, the gap is about 0.4 eV. With the coupling, the narrowest in the self-consistent runs is 0.40 eV.", "The easiest direction comes out as b. Spins along a cost 0.11 meV per magnetic atom more, and along [103], the hardest, 4.40. The barrier between the first two is K = 0.26 MJ/m³. In our tests on insulators semilocal functionals have missed by as much as this K, so which direction is easiest is in some doubt.", "In meV per magnetic atom, the energy along a less that along b is made of +0.107 from spin–orbit coupling in second variation, +0.000 from making it self-consistent and +0.000 from the dipolar fields between the atoms (without a sample's shape). Half the change in each element's spin–orbit energy is Li +0.000, Cu −0.010, Ru +0.119, O +0.003. That splits what two elements cause together equally between them, and would add up to the first part if second order were exact.", "Orbital moments are means over a site's atoms, projected on orthogonalised (Löwdin) atomic orbitals, in second variation, and positive where parallel to the atom's spin.", "The dipolar part is summed over the spin density of the run without spin–orbit coupling. It leaves out each atom's field on itself, taking an atom to be all the points that lie nearest to it.", "In its projected form, r²SCAN sees the spin density only along the direction that is being tested, so a tilt of the spins away from that direction has no exchange field.", "The finest k-mesh has 432 points, with a smearing of 0.05 eV. The directions are compared by their free energies at that smearing. The PAW data and the cutoff, of 594 eV, are the defaults of the DFT code.", "The remaining notes are on the crystal's structure and ground state.", "Without a U, the gap in r²SCAN of a compound with moments on an open d shell can be several times too narrow.", "The ground state leaves out spin–orbit coupling, which is strong on Ru, and can change or remove the moments, and with them the order and any gap."]}, "run_times": {"this_property": ["r²SCAN single point (24 atoms, 54 k-points, spin-polarised): 23 s on 16 vCPUs (Intel Xeon).", "NumPy and SciPy, dipolar sum over the spin density: 18 s on 16 vCPUs (Intel Xeon).", "r²SCAN single point with force-theorem magnetic anisotropy, continued from the converged state, 2 runs (24 atoms, 54 k-points, spin-polarised): 98 s and 5.8 min (432-point k-mesh for the non-self-consistent bands) on 16 vCPUs (Intel Xeon).", "r²SCAN+SOC single point, 4 runs (24 atoms, 432 k-points, non-collinear): 6.5 to 9.8 min each on 16 vCPUs (Intel Xeon), summing to 33 min.", "Together these used 11 vCPU-hours."]}}